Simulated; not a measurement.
{"subject": "Si₃Ge with Ga on 1.56% of the Ge sites (1.9×10²⁰ cm⁻³)", "series": ["Dopants on 1.56% of the Ge sites of Si₃Ge (1.9×10²⁰ cm⁻³)", "Ga on Ge in Si₃Ge"], "host": {"name": "Si₃Ge", "space_group": "P-4m2", "conventional_vectors_ang": {"a": [0.0, -3.886, 0.0], "b": [3.886, 0.0, 0.0], "c": [0.0, 0.0, 5.493]}, "about": "Its lattice was relaxed beforehand in our DFT code, with r²SCAN. It's an ordered model of an alloy whose real crystals are usually disordered.", "conduction_edge_at": "M", "valence_edge_at": "Γ"}, "cell": {"about": "One neutral dopant in a periodic cell with the undoped lattice, so the dopants form an ordered array, all of them substitutional, with no pairs, clusters or compensating defects. It doesn't show whether so much can be dissolved, or how much of it would be active in a real sample. In particular, one neutral dopant can't form a negative DX centre by taking another's electron.", "formula": "Ge63Si192Ga", "nearest_dopants_apart_ang": 19.0, "vectors_ang": [[0.0, 15.542, 10.985], [15.542, 0.0, -10.985], [0.0, 15.542, -10.985]]}, "structure": {"method": "r²SCAN in VASP 6.6.1 (our patched build), on a k-mesh of 3×3×3, through Γ, with our own optimiser. PBEsol first relaxed 6 starts with no symmetry in a cell of 64 atoms: the dopant on its site, with its neighbours moved out or in, with a bond broken in either of two ways, and shaken. r²SCAN then relaxed the lowest few there, each with the symmetry that it nearly had, and the best once more with no symmetry and a bond stretched. The lowest, and up to three others that might be lower at this concentration, were then relaxed in this cell. A form with less symmetry is taken only if it's lower by about 0.03 eV. In r²SCAN, a dopant whose valence differs from the replaced atom's began with a moment, and unless one is given lost it, or was lower without it. A hybrid's own relaxation, which wasn't run, might trap a carrier that this leaves free.", "site": "Ge site, beside 4 Si", "point_group": "-42m", "keeps_the_site's_symmetry": true, "dopant's_move_ang": 0.0, "bonds_ang": ["Si 2.381", "Si 2.381", "Si 2.381", "Si 2.381"], "the_replaced_atom's_bonds_ang": ["Si 2.396", "Si 2.396", "Si 2.396", "Si 2.396"], "atoms_near_the_dopant_ang": ["Ga 0.000 0.000 0.000", "Si 0.000 1.927 1.398", "Si -1.927 0.000 -1.398", "Si 1.927 0.000 -1.398", "Si 0.000 -1.927 1.398", "Ge 0.000 3.879 0.016", "Ge 3.879 0.000 -0.016", "Ge 0.000 -3.879 0.016", "Ge -3.879 0.000 -0.016", "Si 1.930 1.953 2.746", "Si -1.953 -1.931 -2.746", "Si 1.953 -1.931 -2.746", "Si -1.953 1.931 -2.746", "Si 1.953 1.931 -2.746", "Si -1.931 -1.953 2.746", "Si 1.930 -1.953 2.746", "Si -1.931 1.953 2.746"]}, "lattice_strain": {"method": "r²SCAN in VASP 6.6.1 (our patched build): the doped cell's stress, less the undoped cell's and corrected for the plane waves' cutoff and the forces left on its atoms, over the host's stiffness. This is the strain that would free the cell, to first order, averaged over the dopant's orientations. It includes the free carriers' own effect. The bands below are at the undoped lattice, and the gap's further change is the undoped host's under this strain, in r²SCAN.", "known_error": "Against measured lattices, for 17 dopants in Si, Ge, diamond, GaAs, GaSb and two oxides, the median error in the strain over the dopants' density was 0.25 Å³, or 9%, with every sign right, which passed our check. In those oxides, Nb's in SrTiO₃ was 1% too large, and Sn's in In₂O₃ 37% too small. It has no layered host.", "mean_linear_strain_percent": 0.002, "by_axis_percent": {"across c": -0.005, "along c": 0.016}, "linear_strain_over_the_dopants'_density_ang3": 0.12, "gap's_further_change_eV": -0.001}, "bands": {"method": "Each method is a self-consistent run in VASP 6.6.1 (our patched build) on the structure above, with a Gaussian smearing of 0.08 eV and no spin–orbit coupling. Our own script unfolds its orbitals by projecting them on the host's Bloch states. A doped cell's band edge is where most of the weight of the host's edge state has gone, so the dopant's own states may lie in the gap beyond it. Where the dopant splits degenerate states, an edge or valley is the mean of those that fold onto one k-point of the cell. Changes are from the same cell with no dopant, and an edge's own shift is against the mean potential at the cores of the host's atoms beyond the dopant's neighbours. A share on an atom is that of the weight within all the atoms' spheres. Carriers count as free where over half of their orbital (or 35%, if that gives a whole number of them) lies on the host's few states nearest the edge, or nearly all on its nearest dozen, and the edge itself holds some. Two filled orbitals that share one such state evenly count as one. The plane waves reach 430 eV, with the PAW files Ga_d_GW, Ge_GW and Si_GW. The undoped host's Fermi surface for that many carriers comes from fine k-meshes of its primitive cell, in the same method, at 0 K, and gives the rigid bands' values. The unfolded band's shift and slope at 4 pairs of k-points then give the values with the dopant, and those with the same carriers in a uniform background in its place. Those points lie away from the array's Bragg planes, on HSE06's surface for the nearest of 0.5, 1, 2 or 3 carriers in the cell. An ordered array also slows an orbital just by mixing in the host's states that it folds nearby, as a random alloy wouldn't. So the slope is divided by that which the same mixture of up to 14 of the nearest would have in the rigid bands. The Fermi level and the edges keep the array's repulsion between those states, except among nearly level ones, whose mean is taken. The optical mass is ne²/ε₀ωp², with ωp unscreened, so a measured plasma edge lies lower by about √ε∞. It has no enhancement by phonons. None of these functionals has the carriers' dynamical screening, which narrows a real doped crystal's gap, and only the hybrid has part of their exchange. The array folds host states near the valence edge onto each other, and the dopant's self-consistent potential mixes them. The scattering potential is the root-mean-square matrix element between those that first become nearly level, about 0.08 eV from the edge and 0.40 Å⁻¹ apart, times the cell's volume. Where a second band is nearly level at the same wavevector, the mean includes the element with it too, which may be zero by symmetry. In the Born approximation the rate of scattering between them goes as its square. It isn't a mobility, and says nothing of scattering between other states. It's left out where the dopant mixes them strongly with further levels.", "known_error": "The masses missed our check against measured plasma energies: for 10 pairs of host and dopant, HSE06's median error was 32%, and the meta-GGAs' 19 to 34%. In HSE06, Mo in In₂O₃ got no mass, and counts as a miss. P in Ge was within 1%, Sn in In₂O₃ about 10% too light, C in GaAs 45% too heavy, and Nb in SrTiO₃ 65% too light. Two labs' masses for Al in ZnO themselves differ by a factor of 1.8. The rise of the absorption edge, or of the Fermi level over the valence edge, missed our check: for 10 donors in oxides and GaN, HSE06's was always above the measured one, by a median of 0.24 eV, or 82%, and the meta-GGAs' by 0.23 to 0.29 eV. It had the right order in 39 of the 41 pairs of one lab's samples that differ by over 0.05 eV. The gap's narrowing by carriers missed our check: for Si in β-Ga₂O₃ and Zn in GaAs, HSE06 gave only about 12% of that inferred from measurements, and the meta-GGAs about 5%. In our tests on F in ZnO and Al in Si, a cutoff of 620 eV with finer grids moved the meta-GGAs' change of gap, Fermi level and mass by at most 1%. For Al in 54 atoms of Si, a finer k-mesh moved HSE06's by 3%, 1% and under 1%. The array's shape matters. For 147 dopants in two shapes of cell, scaled to one concentration, r²SCAN's change of gap differed by a median of 0.012 eV (28% of it), and for one in ten by over 0.04 eV, or more than its own size. Between two shapes of cell, for 120 donors and acceptors in r²SCAN, the dopant's effect on the Fermi level differed by a median of 0.006 eV (2% of its depth), and for one in ten by over 0.04 eV (9%). Its effect on the mass differed by under 4% of the mass for nine in ten.", "r²SCAN, a meta-GGA": {"k_mesh": "3×3×3, through Γ", "spin": "It was run without spin.", "outcome": "Each dopant gives 1 free hole to the host's valence band, or 1.9×10²⁰ cm⁻³.", "undoped_gap_eV": 0.553, "gap_change_eV": -0.026, "conduction_edge": {"shift_eV": 0.018, "weight_kept_percent": 99, "on_the_dopant_percent": 0.4}, "valence_edge": {"shift_eV": 0.044, "weight_kept_percent": 94, "on_the_dopant_percent": 2.1}, "next_valleys": [{"band": "conduction", "at": "0.33 of the way from Γ to Z", "from_the_edge_when_undoped_eV": 0.189, "change_eV": -0.003}], "free_holes": {"with_the_dopant": {"fermi_level_below_the_valence_edge_eV": 0.117, "fermi_level_below_the_conduction_edge_eV": 0.643, "optical_mass_in_electron_masses": 0.311, "unscreened_plasma_energy_eV": 0.914}, "undoped_in_a_uniform_background": {"gap_change_eV": 0.004, "fermi_level_below_the_valence_edge_eV": 0.124, "optical_mass_in_electron_masses": 0.308, "unscreened_plasma_energy_eV": 0.918}, "undoped_with_rigid_bands": {"fermi_level_below_the_valence_edge_eV": 0.124, "optical_mass_in_electron_masses": 0.308, "optical_mass_by_axis": {"across c": 0.31, "along c": 0.304}, "unscreened_plasma_energy_eV": 0.919, "states_at_the_fermi_level_per_eV_cm3": 2.6e+21}, "rigid_bands'_change_with_spin_orbit_coupling": {"fermi_level's_depth_eV": 0.035, "optical_mass_percent": 14}}, "band_at_the_fermi_surface": {"slope_over_the_undoped_band's": 0.99, "at_each_pair_of_k_points": [0.99, 0.99, 0.99, 0.99], "with_only_the_seven_nearest_put_down_to_the_array": 0.99, "with_the_array's_own_slowing": 0.96, "weight_kept_percent": 84, "on_the_dopant_percent": 2.6, "mostly_in_its_shell": "p", "on_the_replaced_atom_when_undoped_percent": 0.6}, "scattering_potential_for_holes_eV_ang3": 200.0}, "TASK, a meta-GGA made for band gaps": {"k_mesh": "3×3×3, through Γ", "spin": "It was run without spin.", "outcome": "Each dopant gives 1 free hole to the host's valence band, or 1.9×10²⁰ cm⁻³.", "undoped_gap_eV": 0.756, "gap_change_eV": -0.029, "conduction_edge": {"shift_eV": 0.019, "weight_kept_percent": 99, "on_the_dopant_percent": 0.4}, "valence_edge": {"shift_eV": 0.048, "weight_kept_percent": 94, "on_the_dopant_percent": 2.0}, "next_valleys": [{"band": "conduction", "at": "0.33 of the way from Γ to Z", "from_the_edge_when_undoped_eV": 0.254, "change_eV": -0.003}], "free_holes": {"with_the_dopant": {"fermi_level_below_the_valence_edge_eV": 0.13, "fermi_level_below_the_conduction_edge_eV": 0.857, "optical_mass_in_electron_masses": 0.283, "unscreened_plasma_energy_eV": 0.958}, "undoped_in_a_uniform_background": {"gap_change_eV": 0.004, "fermi_level_below_the_valence_edge_eV": 0.138, "optical_mass_in_electron_masses": 0.28, "unscreened_plasma_energy_eV": 0.964}, "undoped_with_rigid_bands": {"fermi_level_below_the_valence_edge_eV": 0.138, "optical_mass_in_electron_masses": 0.28, "optical_mass_by_axis": {"across c": 0.282, "along c": 0.276}, "unscreened_plasma_energy_eV": 0.964, "states_at_the_fermi_level_per_eV_cm3": 2.3e+21}}, "band_at_the_fermi_surface": {"slope_over_the_undoped_band's": 0.99, "at_each_pair_of_k_points": [0.99, 0.99, 0.99, 0.98], "with_only_the_seven_nearest_put_down_to_the_array": 0.99, "with_the_array's_own_slowing": 0.96, "weight_kept_percent": 85, "on_the_dopant_percent": 2.6, "mostly_in_its_shell": "p", "on_the_replaced_atom_when_undoped_percent": 0.6}, "scattering_potential_for_holes_eV_ang3": 220.0}, "LAK, a meta-GGA made for gaps and bonding": {"k_mesh": "3×3×3, through Γ", "spin": "It was run without spin.", "outcome": "Each dopant gives 1 free hole to the host's valence band, or 1.9×10²⁰ cm⁻³.", "undoped_gap_eV": 0.929, "gap_change_eV": -0.032, "conduction_edge": {"shift_eV": 0.018, "weight_kept_percent": 99, "on_the_dopant_percent": 0.4}, "valence_edge": {"shift_eV": 0.05, "weight_kept_percent": 92, "on_the_dopant_percent": 2.3, "split_between": [{"shift_eV": -0.237, "weight_percent": 7}, {"shift_eV": 0.05, "weight_percent": 92}]}, "next_valleys": [{"band": "conduction", "at": "0.33 of the way from Γ to Z", "from_the_edge_when_undoped_eV": 0.156, "change_eV": -0.003}], "free_holes": {"with_the_dopant": {"fermi_level_below_the_valence_edge_eV": 0.111, "fermi_level_below_the_conduction_edge_eV": 1.008, "optical_mass_in_electron_masses": 0.327, "unscreened_plasma_energy_eV": 0.892}, "undoped_in_a_uniform_background": {"gap_change_eV": 0.004, "fermi_level_below_the_valence_edge_eV": 0.12, "optical_mass_in_electron_masses": 0.321, "unscreened_plasma_energy_eV": 0.899}, "undoped_with_rigid_bands": {"fermi_level_below_the_valence_edge_eV": 0.12, "optical_mass_in_electron_masses": 0.321, "optical_mass_by_axis": {"across c": 0.322, "along c": 0.318}, "unscreened_plasma_energy_eV": 0.899, "states_at_the_fermi_level_per_eV_cm3": 2.6e+21}}, "band_at_the_fermi_surface": {"slope_over_the_undoped_band's": 0.98, "at_each_pair_of_k_points": [0.98, 0.99, 0.98, 0.98], "with_only_the_seven_nearest_put_down_to_the_array": 0.98, "with_the_array's_own_slowing": 0.94, "weight_kept_percent": 81, "on_the_dopant_percent": 3.1, "mostly_in_its_shell": "p", "on_the_replaced_atom_when_undoped_percent": 0.5}, "scattering_potential_for_holes_eV_ang3": 220.0}, "no_result": {"HSE06": "It wasn't run in this cell."}, "agreement": "The methods agree on the number of free carriers. At the undoped lattice the gap narrows in r²SCAN, TASK and LAK. Against the rigid bands', the optical mass changes by no more than 8% in r²SCAN, TASK and LAK."}, "run_times": ["PBEsol relaxation of a doped cell in VASP, 6 runs (64 atoms): 235 to 477 s each on 8 vCPUs (AMD EPYC).", "r²SCAN relaxation of a doped cell in VASP, 3 runs (64 to 256 atoms): 430 to 5,592 s each on 32 vCPUs (AMD EPYC, Intel Xeon).", "r²SCAN bands of the doped cell in VASP (256 atoms): 14,001 s on 32 vCPUs (AMD EPYC).", "r²SCAN bands of the undoped cell in VASP (256 atoms): 5,582 s on 32 vCPUs (Intel Xeon).", "r²SCAN bands of the undoped cell with carriers in a uniform background in VASP (256 atoms): 11,353 s on 32 vCPUs (AMD EPYC).", "TASK bands of the doped cell in VASP (256 atoms): 5,614 s on 32 vCPUs (AMD EPYC).", "TASK bands of the undoped cell in VASP (256 atoms): 8,220 s on 32 vCPUs (AMD EPYC).", "TASK bands of the undoped cell with carriers in a uniform background in VASP (256 atoms): 11,996 s on 32 vCPUs (AMD EPYC).", "LAK bands of the doped cell in VASP (256 atoms): 9,461 s on 32 vCPUs (AMD EPYC).", "LAK bands of the undoped cell in VASP (256 atoms): 7,229 s on 32 vCPUs (Intel Xeon).", "LAK bands of the undoped cell with carriers in a uniform background in VASP (256 atoms): 9,359 s on 32 vCPUs (AMD EPYC).", "r²SCAN stress of the doped cell in VASP (256 atoms): 12,188 s on 32 vCPUs (Intel Xeon).", "r²SCAN stress of the undoped cell in VASP (256 atoms): 17,857 s on 32 vCPUs (AMD EPYC)."]}